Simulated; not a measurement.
{"formula": "NaGdGeO4", "space_group": "Pnma", "property": "electronic permittivity and Born charges", "method": {"name": "HSE06 perturbation theory, with the ions held, on the structure from r²SCAN, in its magnetic order", "program": "dft", "known_error": "In our tests of HSE06 on 15 magnetic insulators, beside four in which it gave no value or didn't finish, the electronic permittivity was typically 6% from the measured one, and no crystal's mean error was much over 10%, except in two compounds of Eu, whose values were 20 and 51% too high."}, "notes": ["The indices and the reflectance, at normal incidence, hold well below the gap and above the vibrations, and the polarisability is by Clausius and Mossotti's relation. A single permittivity is a mean over directions, and the single index and the reflectance follow from the mean electronic permittivity. The principal indices are listed lowest first, and the birefringence is their spread.", "Tensors have x along a and y in the plane of a and b, and a Born tensor is that of the atom at its site's listed position, with a row for each direction of the field. An element's sites are numbered in the structure's order.", "The structure's stability wasn't tested in HSE06.", "The remaining notes are on the crystal's structure and ground state.", "The gap in r²SCAN is typically 20 to 30% too narrow, by our tests.", "r²SCAN can choose the wrong magnetic order, or give one to a crystal that really has none."], "caution": "The crystal's structure or ground state is in some doubt; see the notes after the results.", "values": {"electronic_permittivity": 3.0, "refractive_index": 1.73, "principal_refractive_indices": [1.714, 1.726, 1.758], "birefringence": 0.045, "reflectance_below_the_gap": 0.072, "electronic_polarisability_Å3_per_formula_unit": 9.52, "electronic_permittivity_tensor": [[3.09, 0, 0], [0, 2.98, 0], [0, 0, 2.94]], "born_charges_e": [{"site": "Na", "mean": 1.08, "tensor": [[1.05, -0.16, 0], [-0.11, 1.0, 0.06], [0.01, 0.04, 1.2]]}, {"site": "Gd", "mean": 3.83, "tensor": [[4.1, 0, 0.13], [0, 4.0, 0], [0.07, 0, 3.39]]}, {"site": "Ge", "mean": 3.09, "tensor": [[3.32, 0, 0.17], [0, 2.98, 0], [-0.16, 0, 2.97]]}, {"site": "O1", "mean": -1.97, "tensor": [[-3.12, 0, -0.1], [0, -1.37, 0], [-0.16, 0, -1.42]]}, {"site": "O2", "mean": -1.89, "tensor": [[-1.91, 0, -0.51], [0, -1.33, 0], [-0.59, 0, -2.42]]}, {"site": "O3", "mean": -2.07, "tensor": [[-1.72, 0.28, -0.33], [0.35, -2.64, -0.38], [-0.39, -0.32, -1.86]]}]}, "structure": {"cell": {"a": 11.53, "b": 6.533, "c": 5.291}, "sites": [["Na", "4a", 0, 0, 0], ["Gd", "4c", 0.2218, 0.25, 0.4998], ["Ge", "4c", 0.4047, 0.25, 0.0596], ["O", "4c", 0.0452, 0.25, 0.3179], ["O", "4c", 0.3922, 0.25, 0.7337], ["O", "8d", 0.1707, 0.5442, 0.7099]], "relaxed_in": "r²SCAN", "starting_structure": "a calculated one from the Materials Project"}, "ground_state": {"method": "r²SCAN", "program": "dft", "energy_above_hull_meV_per_atom": 0, "magnetic_order": "antiferromagnetic", "kind_of_order_is_decided_in_this_method": false}, "notes_on_the_results": {"notes": ["The remaining notes are on the crystal's structure and ground state.", "The magnetic order is undecided, since the lowest states are too close to rank with confidence.", "The gap depends on the order: in r²SCAN and on the same k-points, another state, with a net moment of 3.5 μB per formula unit, has a gap that is 0.08 eV narrower."]}, "run_times": {"this_property": ["HSE06 single point (28 atoms, 8 k-points, spin-polarised): 56 s on 16 vCPUs (Intel Xeon).", "HSE06 DFPT permittivity and Born charges with their ground state (28 atoms, 8 k-points, further k-points of its own for the field's response, spin-polarised): 4.1 min on 32 vCPUs (AMD EPYC).", "Together these used 2.5 vCPU-hours."]}}